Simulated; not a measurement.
{"formula": "ZnPt3O6", "space_group": "Cmmm", "property": "elastic stiffness", "method": {"name": "r²SCAN, from the stresses under strains of about 1% with the atoms relaxed, at 0 K", "program": "dft", "known_error": "In our tests of r²SCAN on semiconductors and insulators without moments, the bulk modulus was typically 6% from the measured one (167 crystals), and the shear modulus 4%, mostly too high (57)."}, "notes": ["The constants are the independent ones, in Voigt's notation, with x along a and y in the plane of a and b.", "The first three moduli are a polycrystal's, as Hill's means of Reuss's and Voigt's bounds, and they give the sound speeds and the Debye temperature. The hydrostatic bulk modulus is a single crystal's, in the limit of zero pressure. The minimum conductivity is Cahill's estimate of what vibrations alone would carry in the same solid fully disordered, at high temperature, and isn't the crystal's.", "An elastically stable crystal can still have unstable vibrations.", "The values leave out spin–orbit coupling.", "The remaining notes are on the crystal's structure and ground state.", "The gap of an oxide of Zn, Cd, In or tetravalent Sn in r²SCAN is often half the real one."], "caution": "Some of these results are doubtful; see the notes after them.", "structure": {"cell": {"a": 7.112, "b": 9.937, "c": 3.173}, "sites": [["Zn", "2a", 0, 0, 0], ["Pt", "2b", 0.5, 0, 0], ["Pt", "4f", 0.25, 0.25, 0.5], ["O", "4j", 0, 0.1493, 0.5], ["O", "8p", 0.211, 0.3722, 0]], "relaxed_in": "r²SCAN", "starting_structure": "a calculated one from the Materials Project"}, "values": {"bulk_modulus_GPa": 221, "shear_modulus_GPa": 68.4, "young_modulus_GPa": 186, "poisson_ratio": 0.36, "elastically_stable": true, "elastic_constants_GPa": {"C11": 360, "C12": 162, "C13": 136, "C22": 367, "C23": 154, "C33": 359, "C44": 18.0, "C55": 70.6, "C66": 126}, "density_g_per_cm3": 11.1, "hydrostatic_bulk_modulus_GPa": 221, "bulk_modulus_bounds_GPa": [221, 221], "shear_modulus_bounds_GPa": [51.7, 85.1], "universal_anisotropy_index": 3.2, "bulk_over_shear_modulus": 3.23, "young_moduli_along_x_y_z_GPa": [273, 267, 279], "linear_compressibilities_along_x_y_z_per_TPa": [1.56, 1.36, 1.62], "longitudinal_sound_speed_km_per_s": 5.31, "transverse_sound_speed_km_per_s": 2.49, "mean_sound_speed_km_per_s": 2.8, "debye_temperature_K": 373, "minimum_lattice_thermal_conductivity_W_per_m_K": 1.1}, "ground_state": {"method": "r²SCAN", "program": "dft", "energy_above_hull_meV_per_atom": 0, "magnetic_order": "none"}, "notes_on_the_results": {"notes": ["The crystal is so anisotropic that its polycrystal's shear modulus, and what follows from that, is only a rough guide."]}, "run_times": {"this_property": ["r²SCAN relaxation in a fixed cell for the elastic constants, 7 runs (10 atoms, 432 k-points): from 7 s (1 step) to 14 s (3 steps) on 16 vCPUs (AMD EPYC), summing to 72 s."]}}